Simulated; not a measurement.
{"series": "A molecule breaks one of a surface atom's bonds (the etchant: HF; the surface: Ge(100)-(2×1), with one H on each dimer atom; the site: 1; the bond: to *Ge (a back bond); the atom's end groups: F; the atom's bonds to the solid: 3)", "what_changes": "the proton's relay", "about": "These values are gathered from the members' own records, and the series may have further members that aren't given here. A pair of members is compared in the methods that have both. The methods disagree on it if two put it in opposite orders, each by more than any stated margin, and it's otherwise too close to tell if one is within that margin. Signs are counted likewise. A percentage is null where the mean size is within the margin. Agreement between methods doesn't show that they're right.", "quantities": [{"quantity": "the barrier from the lowest earlier minimum on the surface to the saddle, in eV"}, {"quantity": "the largest rise on the whole way from the reactants to the products, any desorption included, in eV"}, {"quantity": "the saddle's energy from the gas, in eV"}, {"quantity": "the adsorption energy, in eV", "methods_and_checks": ["Plane-wave PAW DFT on slabs in VASP 6.6.1, with no zero-point terms. A learned potential proposed the structures, r²SCAN+rVV10 converged them, and any other method is a single point on those. Where 17 saddles from the same search were set against experiments, mostly for small molecules on silicon and metals, r²SCAN+rVV10's energy from the gas was off by 0.38 eV on average (70% of their mean size), and too low in 16. Against seven measured activation energies of eliminations from silanes, halodisilanes and germanes in the gas, r²SCAN+rVV10 with zero-point terms was off by 0.18 eV on average (8%), and missed our mark on the changes between like reactions (0.28 eV off, or about 100% of their mean size). On those molecules ωB97M-V (7%) and CCSD(T) (5%) met our marks. The highest step of one atom's removal didn't predict the measured activation energies of eight whole etches of Si and SiO₂, and missed our mark. Three of those, all by halogens or their atoms, had a stage for which no path to a stable product was found, and the other five were off by 0.8 eV on average (about 80%). These checks, and any counts of repeated searches, are from calculations in our DFT code, another code. The quickest 26 of 28 steps that were searched afresh in both codes had the same sort of outcome, though in one a search found only a part of the path. Their r²SCAN+rVV10 barriers and other energies differed by a mean 0.018 eV (under 2%), and by at most 0.05 eV but for two reaction energies (0.13 and 0.28 eV), whose searches probably found different products. The other 2 weren't compared. RPBE has no dispersion term, so can put a state that dispersion binds, as it does a large adsorbed molecule, far too high. The methods' agreement is therefore also counted without it. A value “on a cluster” is a hybrid's on the slab, corrected to the named method on a cluster that is cut from it, and so isn't independent of that hybrid's."], "agreement": {"margin": 0.03, "all methods but RPBE and ωB97M-V on a cluster": {"on_each_pair's_order": {"agree": 5, "disagree": 0, "too_close_to_tell": 1}}, "all methods": {"on_each_pair's_order": {"agree": 4, "disagree": 2}}, "HSE06-D3(BJ) against r²SCAN+rVV10": {"on_each_pair's_order": {"agree": 5, "disagree": 0, "too_close_to_tell": 1}, "mean_difference": 0.123, "mean_absolute_difference_as_percent_of_the_mean_size": 12.3}, "rev-vdW-DF2 against r²SCAN+rVV10": {"on_each_pair's_order": {"agree": 6, "disagree": 0}, "mean_difference": 0.075, "mean_absolute_difference_as_percent_of_the_mean_size": 7.5}, "RPBE against r²SCAN+rVV10": {"on_each_pair's_order": {"agree": 4, "disagree": 2}, "mean_difference": 0.685, "mean_absolute_difference_as_percent_of_the_mean_size": 68.5}, "ωB97M-V on a cluster against r²SCAN+rVV10": {"on_each_pair's_order": {"agree": 6, "disagree": 0}, "mean_difference": 0.128, "mean_absolute_difference_as_percent_of_the_mean_size": 12.8}}}, {"quantity": "the reaction energy, in eV", "methods_and_checks": ["Plane-wave PAW DFT on slabs in VASP 6.6.1, with no zero-point terms. A learned potential proposed the structures, r²SCAN+rVV10 converged them, and any other method is a single point on those. Where 17 saddles from the same search were set against experiments, mostly for small molecules on silicon and metals, r²SCAN+rVV10's energy from the gas was off by 0.38 eV on average (70% of their mean size), and too low in 16. Against seven measured activation energies of eliminations from silanes, halodisilanes and germanes in the gas, r²SCAN+rVV10 with zero-point terms was off by 0.18 eV on average (8%), and missed our mark on the changes between like reactions (0.28 eV off, or about 100% of their mean size). On those molecules ωB97M-V (7%) and CCSD(T) (5%) met our marks. The highest step of one atom's removal didn't predict the measured activation energies of eight whole etches of Si and SiO₂, and missed our mark. Three of those, all by halogens or their atoms, had a stage for which no path to a stable product was found, and the other five were off by 0.8 eV on average (about 80%). These checks, and any counts of repeated searches, are from calculations in our DFT code, another code. The quickest 26 of 28 steps that were searched afresh in both codes had the same sort of outcome, though in one a search found only a part of the path. Their r²SCAN+rVV10 barriers and other energies differed by a mean 0.018 eV (under 2%), and by at most 0.05 eV but for two reaction energies (0.13 and 0.28 eV), whose searches probably found different products. The other 2 weren't compared. RPBE has no dispersion term, so can put a state that dispersion binds, as it does a large adsorbed molecule, far too high. The methods' agreement is therefore also counted without it. A value “on a cluster” is a hybrid's on the slab, corrected to the named method on a cluster that is cut from it, and so isn't independent of that hybrid's. A relay comes back unchanged, so it can't change this energy. Any differences here only show which forms of the surface and the product each case's search found."], "agreement": {"margin": 0.03, "all methods but RPBE and ωB97M-V on a cluster": {"on_each_pair's_order": {"agree": 0, "disagree": 0, "too_close_to_tell": 6}}, "all methods": {"on_each_pair's_order": {"agree": 0, "disagree": 0, "too_close_to_tell": 6}}, "HSE06-D3(BJ) against r²SCAN+rVV10": {"on_each_pair's_order": {"agree": 0, "disagree": 0, "too_close_to_tell": 6}, "mean_difference": 0.215, "mean_absolute_difference_as_percent_of_the_mean_size": null}, "rev-vdW-DF2 against r²SCAN+rVV10": {"on_each_pair's_order": {"agree": 0, "disagree": 0, "too_close_to_tell": 6}, "mean_difference": 0.0925, "mean_absolute_difference_as_percent_of_the_mean_size": null}, "RPBE against r²SCAN+rVV10": {"on_each_pair's_order": {"agree": 0, "disagree": 0, "too_close_to_tell": 6}, "mean_difference": 0.42, "mean_absolute_difference_as_percent_of_the_mean_size": null}, "ωB97M-V on a cluster against r²SCAN+rVV10": {"on_each_pair's_order": {"agree": 0, "disagree": 0, "too_close_to_tell": 6}, "mean_difference": 0.0825, "mean_absolute_difference_as_percent_of_the_mean_size": null}}}]}